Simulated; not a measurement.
{"property": "how strain changes a point defect's energies", "host": "B20 CoSi", "formula": "CoSi", "defect": "Co on a site of Si", "symbol": "Co_Si", "method": "Plane-wave PAW DFT, in a supercell of 128 sites with 4×4×4 k-points, Methfessel–Paxton smearing of 0.2 eV and the defect's own symmetry, at 0 K and without vibrations, dispersion or spin–orbit coupling. It started on that site and was rattled and relaxed, and no other site was searched. PBEsol relaxed the atoms to 0.005 eV/Å without strain, and to 0.01 at each strain of the series. r²SCAN and RPBE each moved the atoms again, without strain. Each method has its own lattice and elastic constants, and its cutoff's middle is 390 eV in PBEsol, 570 eV in r²SCAN and 390 eV in RPBE. Each relaxed cell was searched for lower electronic states of that symmetry. A strained one starts from the unstrained structure and magnetic order, so another form may come lower under strain. Dipoles come from the stress less the perfect supercell's, averaged over the defect's own symmetry.", "known_error": "On about 4×4×4 k-points the main method (PBEsol, or RPBE in Fe, Co and Ni) missed 63 measured volumes of solutes and vacancies in elemental metals by just over 25% of their mean size on average, with every clear sign right, which narrowly fails a mark that was set beforehand. It was worst in iron and for both vacancies that were checked, whose contractions came out about twice the measured ones. No compound was checked. The series' departures from straight lines depend on the k-mesh, and are unsure.", "definitions": "Strain and stress are positive in tension. The conventional cell's a lies along x and its b in the plane of x and y, and tensors are listed as xx, yy, zz, yz, xz and xy. The elastic dipole is minus the formation energy's slope in the strain, with the atoms' chemical potentials fixed. The relaxation volume is that energy's slope in the pressure, where 1 Å³ is 6.24 meV/GPa. It's the crystal's change of volume at a fixed number of sites. An atom's listed neighbours are only its nearest, and may leave out bonds that are over about a tenth longer. Under biaxial strain the crystal is a film on the named plane with a free face, and under uniaxial stress a bar along the named direction with free sides, both by linear elasticity.", "notes": ["In PBEsol the search for lower electronic states lowered the defect by 0.16 eV, and the values are for that lower state."], "host_crystal": {"space_group": "P2_13", "a_b_c_Å": {"PBEsol": [4.385, 4.385, 4.385], "r²SCAN": [4.382, 4.382, 4.382], "RPBE": [4.458, 4.458, 4.458]}, "volume_per_atom_Å3": {"PBEsol": 10.54, "r²SCAN": 10.52, "RPBE": 11.08}, "bulk_modulus_GPa": {"PBEsol": 241, "r²SCAN": 246, "RPBE": 208}, "elastic_constants_in_PBEsol_GPa": {"C11": 406, "C12": 159, "C44": 131}}, "structure_in_PBEsol": {"point_group_within_0.04_Å": "3", "in_words": "One Co has 7 Co at 2.37 to 2.45 Å and 3 Si at 2.61 Å, and lies on a site of Si, which in the perfect crystal has 7 neighbours at a mean 2.35 Å. The largest moments, in μB, are 1.66 on Co, 0.29 on Co, 0.29 on Co and 0.29 on Co.", "nearest_atoms_Å": ["Co 0.00 0.00 0.00", "Co 1.37 1.37 1.37", "Co -2.23 0.00 -0.92", "Co 0.00 -0.92 -2.23", "Co -0.92 -2.23 0.00", "Co -0.93 2.27 0.03", "Co 0.03 -0.93 2.27", "Co 2.27 0.03 -0.93", "Si -0.81 1.31 2.10", "Si 2.10 -0.81 1.31", "Si 1.31 2.10 -0.81"]}, "change_in_the_cell's_moment_μB": {"PBEsol": 4.3, "r²SCAN": 6.2, "RPBE": 4.7}, "Bader_charges_and_volumes_in_PBEsol": "Co +0.04 e and 10.3 Å³; the perfect host's Co -0.54 e and 11.1 Å³; the perfect host's Si +0.54 e and 10.0 Å³", "elastic_dipole_eV": {"PBEsol": [1.7, 1.7, 1.7, 1.8, 1.8, 1.8], "r²SCAN": [4.3, 4.3, 4.3, 2.0, 2.0, 2.0], "RPBE": [2.4, 2.4, 2.4, 1.7, 1.7, 1.7]}, "relaxation_volume_Å3": {"PBEsol": 1.1, "r²SCAN": 2.8, "RPBE": 1.9}, "slopes_of_the_formation_energy": {"meV_per_%_of_biaxial_strain": {"(0 0 1)": {"PBEsol": -20, "r²SCAN": -54, "RPBE": -29}}, "meV_per_%_of_strain_under_uniaxial_stress": {"[1 0 0]": {"PBEsol": -7, "r²SCAN": -19, "RPBE": -10}}}, "agreement_of_the_methods": "Each of the defect's volumes and slopes has 3 methods. Of the 3 that aren't close to zero, they agree on every sign, and their range is a median 62% of the largest size.", "series_in_PBEsol": {"hydrostatic_pressure": {"volume_change_%": [-1.5, 0.0, 1.5], "pressure_GPa": [3.76, 0.0, -3.48], "defect": {"change_in_formation_energy_meV": [25, 0, -25], "mean_distance_from_Co_to_its_7_nearest_Co_Å": [2.41, 2.423, 2.436]}}, "biaxial_strain_on_(0 0 1)": {"strain_%": [-2.0, -1.0, 0.0, 1.0, 2.0], "stress_GPa": [-9.63, -4.6, 0.0, 4.21, 8.05], "volume_change_per_unit_strain": 1.22, "defect": {"change_in_formation_energy_meV": [30, 18, 0, -23, -50], "mean_distance_from_Co_to_its_7_nearest_Co_Å": [2.401, 2.412, 2.423, 2.435, 2.447]}}, "uniaxial_stress_along_[1 0 0]": {"strain_%": [-1.0, 0.0, 1.0], "stress_GPa": [-3.31, 0.0, 3.02], "volume_change_per_unit_strain": 0.44, "defect": {"change_in_formation_energy_meV": [6, 0, -9], "mean_distance_from_Co_to_its_7_nearest_Co_Å": [2.419, 2.423, 2.427]}}}, "run_times": ["PBEsol relaxation, in the DFT code (128 atoms): 27 s on 32 vCPUs (AMD EPYC).", "PBEsol relaxation and search for lower states of the perfect supercell, in the DFT code (128 atoms): 75 s on 32 vCPUs (AMD EPYC).", "PBEsol relaxation and search for lower states, in the DFT code (128 atoms): 341 s on 32 vCPUs (AMD EPYC).", "PBEsol relaxations and searches for lower states under strain of the perfect supercell, in the DFT code, 3 runs (128 atoms): 165 to 366 s each on 32 vCPUs (AMD EPYC).", "PBEsol relaxations and searches for lower states under strain, in the DFT code, 3 runs (128 atoms): 419 to 1,116 s each on 32 vCPUs (AMD EPYC).", "r²SCAN relaxation and search for lower states of the perfect supercell, in the DFT code (128 atoms): 139 s on 32 vCPUs (AMD EPYC).", "r²SCAN relaxation and search for lower states, in the DFT code (128 atoms): 973 s on 32 vCPUs (AMD EPYC).", "RPBE relaxation and search for lower states of the perfect supercell, in the DFT code (128 atoms): 73 s on 32 vCPUs (AMD EPYC).", "RPBE relaxation and search for lower states, in the DFT code (128 atoms): 269 s on 32 vCPUs (AMD EPYC)."]}